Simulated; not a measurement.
{"material": "amorphous SiO₂/largely crystalline HfO₂ with an oxide layer of 75% V and 25% Y", "family": "dipole layers between amorphous silica and largely crystalline hafnia", "design": {"dopant": "V", "codopant": "Y", "share": 25}, "added_cations_1e14_per_cm2": {"V": 5.44, "Y": 1.81}, "method": "Learned potentials made this structure. NEP89 quenched the two films, and PET-MAD relaxed them, and then, with every mass set to 25 u, melted the middle of the stack at 5000 K, held it at 3200 K for 4.5 ps, cooled it to 1400 K in 9 ps and then to 100 K, and relaxed it. r²SCAN at 500 eV (PAW, Γ point, dipole correction) then relaxed it for up to 12 steps, towards 0.12 eV/Å. Atoms tagged 0 stayed where the potentials put them, and those tagged 2 moved as one body. The undoped stacks' and crystalline oxides' values were calculated beforehand in the DFT code, with the same PAW files. A threshold shift is the vacuum step of a blank, which is the same stack with a layer of HfO₂, less this stack's.", "check_against_measurements": "This method missed its check: for six elements, differences between mean shifts were 0.32 V off, where 0.25 was allowed and predicting no change gives 0.44. That supports a large change's direction, and not its size. The other quantities are unchecked. No measured shift was compared for V. Measured with Y alone, in other stacks: −0.14 V for 0.1 nm of its oxide, and −0.22 V for 0.7 nm (Zheng et al., IEEE Transactions on Electron Devices, 2022).", "limits": "There is no silicon channel, gate metal or fixed charge, and the layer was put at the interface by hand. The potentials have no explicit long-range electrostatics. PET-MAD's energies favour large dipoles more than r²SCAN's do, so it probably exaggerates differences between layers. The slab's free faces can set its gap. The melt's height is fixed by an assumed volume for each oxide, which the added thickness mostly repeats.", "note": "This is one small glass. Its step scatters from glass to glass by 0.6 to 1.2 V, depending on the layer, so only the mean of many is a prediction. A state's shares are as the DFT code divides it among the atoms, and another division would give other shares.", "zero_of_the_shifts": "The blank only adds HfO₂ to HfO₂, which should shift nothing, yet its vacuum step lies 0.26 ± 0.05 V from that of the stack with no layer, for an unknown cause. So the zero of these shifts is unsure by about that much, and those from the blank were mostly more negative than the measured ones.", "threshold_shift_of_all_cells_V": {"mean": -0.318, "standard_error": 0.074, "cells": 126, "mean_from_the_stack_with_no_layer": -0.05}, "r2SCAN": {"vacuum_step_hafnia_less_silica_eV": -0.94, "slab_gap_eV": 2.05, "highest_filled_state_shares": {"Si": 0.0, "O": 0.94, "Hf": 0.05, "V": 0.01, "Y": 0.0}, "lowest_empty_state_shares": {"Si": 0.02, "O": 0.26, "Hf": 0.0, "V": 0.71, "Y": 0.0}, "threshold_shift_V": -0.301, "largest_force_left_eV_per_angstrom": 0.124, "dopants": {"V": {"effective_coordination_number": 3.94, "oxygen_bond_angstrom": 1.729, "share_of_its_oxygens_on_Si": 0.17, "share_of_its_oxygens_on_Hf": 0.65}, "Y": {"effective_coordination_number": 4.19, "oxygen_bond_angstrom": 2.171, "share_of_its_oxygens_on_Si": 0.5, "share_of_its_oxygens_on_Hf": 0.2}}, "Si_O_Si_bridges": 43, "oxygens_on_one_Si": 10, "O_O_bonds": 0}, "structure_from_the_learned_potentials": {"cell_angstrom": [10.5, 10.5, 30.0], "elements": "Si Si O O O O Si Si O Si Si Si O O Si O O O O O Si Si Si O Si Si O O Si Si O Si O O O O O Si Si O O O O O O O O O O O Si O Si O O O Si O O O Si O O O O O O O O Si Si O O O O O Hf Hf Hf O O O Hf O O O O O Hf O Hf O Hf O O O O Hf O O Hf O Hf Hf Hf O O Hf Hf O Hf O O O O O Hf O O O O O Hf Hf Hf O Hf O Hf O O O O O O Hf O O O O O Hf O Hf V O O O O V O O V V O O O V O O O Y O V O O Y O O O", "tags": "11101110100010000010101010011111000100001110011001001010010111100110010111211111121212222121212112221222111211222212111221212112221111222222112111111111111111111111111111", "positions_angstrom": [[3.724, 0.524, 12.193], [8.181, 1.013, 9.299], [2.057, 5.724, 9.611], [2.651, 1.291, 7.314], [5.238, 10.438, 12.03], [7.776, 0.026, 12.446], [5.415, 7.079, 10.45], [8.625, 1.405, 6.204], [6.194, 8.711, 13.653], [2.862, 2.906, 7.244], [1.826, 6.92, 8.597], [10.411, 3.842, 6.155], [2.732, 10.171, 11.204], [6.499, 3.457, 7.478], [7.624, 4.631, 7.522], [4.256, 3.054, 6.323], [7.015, 5.874, 6.698], [8.949, 10.359, 5.782], [6.887, 7.817, 10.168], [7.37, 8.236, 5.656], [9.189, 10.113, 11.712], [3.783, 0.12, 7.351], [3.44, 4.888, 9.701], [3.461, 9.398, 6.32], [6.364, 10.232, 13.141], [7.291, 8.768, 8.862], [8.755, 1.414, 7.848], [8.294, 7.611, 14.67], [8.842, 3.824, 13.131], [7.392, 3.892, 10.356], [9.89, 2.592, 13.08], [10.183, 1.244, 13.932], [2.096, 7.242, 5.451], [6.136, 8.044, 7.972], [7.091, 1.838, 5.718], [2.019, 8.52, 15.392], [9.135, 4.276, 7.067], [0.604, 6.722, 5.938], [6.324, 7.329, 6.509], [3.176, 3.6, 8.703], [4.651, 3.891, 13.422], [3.921, 2.034, 11.646], [7.59, 2.366, 9.906], [7.843, 4.937, 9.086], [9.776, 2.42, 5.573], [9.255, 8.566, 11.408], [1.733, 8.331, 9.442], [1.421, 3.504, 6.738], [3.222, 7.095, 7.774], [8.379, 4.277, 11.608], [3.409, 7.758, 6.296], [8.639, 8.682, 7.903], [5.282, 7.41, 13.401], [4.869, 7.239, 5.787], [4.18, 8.101, 10.495], [10.0, 7.893, 5.673], [8.78, 8.806, 6.255], [5.91, 3.819, 11.026], [7.026, 10.352, 9.11], [5.678, 6.639, 12.022], [4.543, 3.501, 11.876], [0.934, 7.422, 13.128], [3.414, 4.455, 11.237], [5.224, 0.85, 7.127], [3.758, 9.966, 8.812], [9.443, 5.12, 13.767], [4.836, 5.804, 9.554], [0.204, 5.249, 5.318], [0.657, 6.54, 7.556], [3.054, 9.144, 9.998], [5.748, 2.313, 6.606], [9.306, 0.482, 10.334], [3.305, 3.873, 19.482], [6.04, 2.555, 20.908], [7.925, 2.518, 24.677], [6.105, 4.482, 18.902], [7.486, 6.077, 19.249], [5.001, 4.383, 20.578], [4.698, 7.83, 20.563], [10.074, 8.318, 16.506], [2.986, 7.756, 19.384], [2.675, 6.023, 24.67], [9.899, 7.985, 20.577], [10.367, 2.521, 24.62], [6.989, 0.682, 19.261], [7.927, 6.017, 24.672], [2.668, 9.522, 24.674], [10.321, 7.774, 22.663], [9.072, 7.77, 24.249], [7.347, 9.095, 16.8], [6.485, 9.518, 23.149], [0.823, 4.259, 18.961], [9.072, 0.767, 24.252], [0.984, 6.032, 20.865], [7.598, 4.265, 22.86], [4.787, 9.762, 18.869], [2.664, 2.184, 17.278], [3.819, 0.77, 24.25], [5.071, 0.768, 22.665], [7.6, 0.766, 22.864], [1.803, 2.444, 19.22], [5.072, 7.768, 22.663], [3.819, 7.771, 24.247], [3.821, 4.27, 24.251], [7.192, 2.655, 18.928], [7.569, 3.227, 14.067], [5.156, 2.196, 18.441], [1.235, 6.023, 23.144], [6.76, 9.255, 18.738], [6.307, 5.962, 21.038], [6.485, 6.017, 23.148], [7.599, 7.77, 22.862], [5.071, 4.269, 22.666], [10.322, 0.77, 22.664], [0.951, 9.468, 21.104], [10.368, 6.022, 24.617], [2.305, 5.803, 19.336], [2.095, 9.677, 17.54], [3.699, 9.528, 21.136], [2.349, 7.774, 22.855], [2.35, 0.773, 22.858], [6.253, 9.375, 20.985], [6.484, 2.516, 23.15], [4.291, 4.88, 15.065], [1.232, 9.523, 23.144], [8.548, 4.213, 19.107], [5.07, 0.576, 20.436], [10.363, 9.523, 24.619], [1.236, 2.522, 23.146], [2.674, 2.522, 24.675], [8.949, 2.189, 20.453], [8.336, 8.041, 19.291], [9.004, 6.108, 20.692], [3.709, 7.875, 13.266], [5.11, 9.518, 24.617], [9.072, 4.267, 24.247], [5.116, 2.518, 24.623], [5.118, 6.022, 24.623], [7.92, 9.519, 24.682], [2.35, 4.272, 22.86], [0.526, 8.283, 18.936], [10.028, 4.331, 20.511], [10.322, 4.268, 22.661], [2.329, 9.678, 19.642], [8.373, 7.8, 16.314], [1.688, 6.617, 17.392], [5.883, 7.385, 18.943], [7.413, 2.305, 16.834], [3.122, 1.133, 19.934], [7.363, 1.894, 15.178], [0.898, 2.612, 21.058], [6.221, 0.736, 14.469], [1.124, 8.18, 17.273], [10.001, 0.857, 20.729], [9.056, 9.996, 20.718], [10.295, 0.05, 12.845], [4.851, 2.94, 15.863], [4.153, 3.122, 17.39], [8.809, 1.061, 14.89], [3.814, 4.828, 17.118], [5.418, 6.423, 14.671], [9.321, 7.033, 12.874], [7.985, 6.402, 17.173], [2.257, 7.4, 14.114], [3.293, 0.439, 13.718], [3.754, 5.958, 20.788], [2.555, 0.381, 15.659], [2.555, 5.793, 14.655], [0.821, 1.272, 15.017], [0.512, 0.785, 19.261]]}, "structure_after_r2SCAN": {"cell_angstrom": [10.5, 10.5, 30.0], "elements": "Si Si O O O O Si Si O Si Si Si O O Si O O O O O Si Si Si O Si Si O O Si Si O Si O O O O O Si Si O O O O O O O O O O O Si O Si O O O Si O O O Si O O O O O O O O Si Si O O O O O Hf Hf Hf O O O Hf O O O O O Hf O Hf O Hf O O O O Hf O O Hf O Hf Hf Hf O O Hf Hf O Hf O O O O O Hf O O O O O Hf Hf Hf O Hf O Hf O O O O O O Hf O O O O O Hf O Hf V O O O O V O O V V O O O V O O O Y O V O O Y O O O", "tags": "11101110100010000010101010011111000100001110011001001010010111100110010111211111121212222121212112221222111211222212111221212112221111222222112111111111111111111111111111", "positions_angstrom": [[4.022, 0.414, 12.08], [8.259, 0.943, 9.3], [2.09, 5.723, 9.624], [2.651, 1.291, 7.314], [5.497, 10.26, 11.826], [8.036, -0.288, 12.24], [5.472, 7.012, 10.407], [8.625, 1.405, 6.204], [6.424, 8.557, 13.57], [2.862, 2.906, 7.244], [1.826, 6.92, 8.597], [10.411, 3.842, 6.155], [2.886, 10.104, 11.224], [6.499, 3.457, 7.478], [7.624, 4.631, 7.522], [4.256, 3.054, 6.323], [7.015, 5.874, 6.698], [8.949, 10.359, 5.782], [6.927, 7.792, 10.146], [7.37, 8.236, 5.656], [9.423, 9.795, 11.481], [3.783, 0.12, 7.351], [3.471, 4.864, 9.704], [3.461, 9.398, 6.32], [6.619, 10.024, 12.946], [7.291, 8.768, 8.862], [8.755, 1.414, 7.848], [8.527, 6.991, 14.159], [9.233, 3.61, 12.972], [7.542, 3.863, 10.36], [10.068, 2.267, 12.628], [10.462, 0.989, 13.555], [2.096, 7.242, 5.451], [6.136, 8.044, 7.972], [7.091, 1.838, 5.718], [1.892, 8.209, 14.949], [9.135, 4.276, 7.067], [0.604, 6.722, 5.938], [6.324, 7.329, 6.509], [3.176, 3.6, 8.703], [4.812, 3.702, 13.385], [4.196, 1.915, 11.506], [7.837, 2.321, 10.01], [7.843, 4.937, 9.086], [9.776, 2.42, 5.573], [9.494, 8.258, 11.144], [1.752, 8.321, 9.454], [1.421, 3.504, 6.738], [3.222, 7.095, 7.774], [8.593, 4.32, 11.566], [3.409, 7.758, 6.296], [8.639, 8.682, 7.903], [5.509, 7.258, 13.35], [4.869, 7.239, 5.787], [4.227, 8.021, 10.44], [10.0, 7.893, 5.673], [8.78, 8.806, 6.255], [6.072, 3.794, 11.014], [7.026, 10.352, 9.11], [5.786, 6.499, 11.938], [4.698, 3.411, 11.823], [1.319, 6.959, 12.544], [3.526, 4.35, 11.217], [5.224, 0.85, 7.127], [3.758, 9.966, 8.812], [10.102, 4.767, 13.559], [4.872, 5.748, 9.509], [0.204, 5.249, 5.318], [0.657, 6.54, 7.556], [3.11, 9.09, 9.988], [5.748, 2.313, 6.606], [9.443, 0.238, 10.14], [3.694, 3.227, 19.142], [6.396, 1.998, 20.535], [8.259, 1.97, 24.276], [6.375, 3.873, 18.476], [7.818, 5.527, 18.834], [5.345, 3.848, 20.222], [5.011, 7.291, 20.156], [10.178, 7.744, 16.176], [3.3, 7.202, 18.952], [3.009, 5.474, 24.27], [10.22, 7.449, 20.172], [10.7, 1.972, 24.219], [7.354, 0.088, 18.853], [8.261, 5.468, 24.271], [3.002, 8.973, 24.274], [10.654, 7.225, 22.262], [9.405, 7.221, 23.849], [7.514, 8.446, 16.324], [6.818, 8.969, 22.749], [1.207, 3.71, 18.526], [9.406, 0.218, 23.851], [1.339, 5.475, 20.421], [7.932, 3.716, 22.46], [5.11, 9.185, 18.476], [3.129, 1.794, 16.912], [4.152, 0.22, 23.849], [5.404, 0.219, 22.264], [7.934, 0.217, 22.463], [2.127, 1.868, 18.825], [5.405, 7.218, 22.262], [4.152, 7.222, 23.846], [4.155, 3.721, 23.851], [7.563, 2.075, 18.66], [7.98, 3.096, 13.951], [5.499, 1.564, 18.122], [1.569, 5.474, 22.743], [7.078, 8.685, 18.291], [6.668, 5.384, 20.632], [6.819, 5.468, 22.748], [7.933, 7.221, 22.461], [5.404, 3.72, 22.266], [10.656, 0.22, 22.263], [1.272, 8.955, 20.707], [10.701, 5.473, 24.216], [2.722, 5.232, 18.778], [2.388, 9.161, 17.126], [4.01, 8.97, 20.732], [2.682, 7.225, 22.455], [2.684, 0.224, 22.458], [6.57, 8.816, 20.585], [6.818, 1.966, 22.749], [4.544, 4.718, 15.034], [1.566, 8.974, 22.744], [8.88, 3.667, 18.795], [5.39, 0.007, 20.027], [10.697, 8.974, 24.218], [1.569, 1.973, 22.746], [3.007, 1.973, 24.275], [9.27, 1.577, 20.091], [8.657, 7.476, 18.854], [9.339, 5.592, 20.291], [3.955, 7.778, 13.241], [5.443, 8.969, 24.217], [9.406, 3.718, 23.846], [5.449, 1.969, 24.223], [5.451, 5.473, 24.222], [8.254, 8.97, 24.282], [2.683, 3.723, 22.46], [0.8, 7.865, 18.534], [10.443, 3.872, 20.115], [10.655, 3.719, 22.261], [2.638, 9.101, 19.218], [8.545, 7.165, 15.825], [1.866, 6.191, 16.969], [6.204, 6.818, 18.552], [7.807, 1.867, 16.595], [3.442, 0.542, 19.493], [7.724, 1.666, 14.927], [1.247, 2.072, 20.646], [6.523, 0.614, 14.203], [1.291, 7.73, 16.838], [10.333, 0.274, 20.337], [9.369, 9.421, 20.338], [10.581, -0.268, 12.551], [5.432, 2.936, 15.808], [4.599, 2.739, 17.269], [9.126, 0.796, 14.56], [3.944, 4.532, 17.044], [5.66, 6.257, 14.609], [9.669, 6.515, 12.358], [8.189, 5.772, 16.72], [2.435, 7.098, 13.761], [3.742, 0.328, 13.639], [4.095, 5.401, 20.314], [2.723, 0.056, 15.392], [2.83, 5.577, 14.431], [1.133, 1.119, 14.594], [0.814, 0.25, 18.832]]}, "run_times": ["melt and quench of 2 cells with the learned potential PET-MAD, 64 runs (170 atoms): 2,615 to 6,395 s each on 4 vCPUs (AMD EPYC, Intel Xeon).", "r²SCAN relaxation, 128 runs (170 atoms): 99 to 728 s each on 16 vCPUs (AMD EPYC, Intel Xeon).", "HSE06 single point, 4 runs (170 atoms): 606 to 1,028 s each on 16 vCPUs (AMD EPYC, Intel Xeon)."]}